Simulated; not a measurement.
{"formula": "MgAu2Zn2Ga2", "space_group": "C2/m", "property": "relaxed structure and formation energy", "method": {"name": "r²SCAN", "program": "our DFT code", "known_error": "On alloys and other crystals with few anions or none in our tests, it missed measured formation enthalpies by 0.05 eV per atom and volumes by 1.5% on average. Its competing phases and elements may have used any of our builds. Put on one zero, their energies agreed within 0.13 meV per atom in nine of ten, but about one magnetic run in fifty ended in another state."}, "notes": ["The values with spin–orbit coupling rest on a further run, with no atom moved. All the others leave it out. In our tests on six compounds, our DFT code and VASP differed by 0.01 eV per atom on average in the coupling's effect on the formation energy.", "The hull is built from a list of measured and predicted phases of these elements, in the same method. Most of those were relaxed by a learned potential and then loosely by DFT, which in a few left the potential's cell as it was.", "In our tests the cohesive energies of 22 transition metals missed by 0.4 eV per atom on average, and a compound carries its elements' errors in proportion.", "The states at the Fermi level are averaged over about 0.1 eV.", "The formation energy is relative to hcp Mg, fcc Au, hcp Zn and α-Ga.", "Our list of phases has no other structure of this formula, so none was compared."], "structure": {"cell": {"a": 7.596, "b": 4.389, "c": 7.646, "beta": 108.96}, "sites": [["Mg", "2a", 0, 0, 0], ["Au", "4i", 0.2545, 0, 0.7615], ["Zn", "4i", 0.1325, 0, 0.4], ["Ga", "4i", 0.3984, 0, 0.1966]], "relaxed_in": "r²SCAN", "before_relaxation": {"source": "a calculated one from the Alexandria database", "space_group": "C2/m", "cell": {"a": 8.142, "b": 4.254, "c": 7.931, "beta": 113.11}, "sites": [["Mg", "2a", 0, 0, 0], ["Au", "4i", 0.2838, 0, 0.7625], ["Zn", "4i", 0.1112, 0, 0.4024], ["Ga", "4i", 0.3789, 0, 0.1861]]}}, "values": {"formation_energy_eV_per_atom": -0.226, "energy_above_hull_meV_per_atom": 66, "cohesive_energy_eV_per_atom": 2.68, "band_gap_eV": 0.0, "states_at_fermi_level_per_eV_per_atom": 0.22, "unenhanced_sommerfeld_coefficient_mJ_per_K2_per_mol_of_atoms": 0.51, "density_g_per_cm3": 9.48, "volume_Å3_per_atom": 17.22, "magnetic_order": "none", "formation_energy_with_spin_orbit_eV_per_atom": -0.249, "band_gap_with_spin_orbit_eV": 0.0, "states_at_fermi_level_with_spin_orbit_per_eV_per_atom": 0.21, "dimensions_of_bonding": 3, "is_polar": false, "nearest_neighbours_Å": {"Au–Ga": 2.55, "Au–Zn": 2.61, "Mg–Zn": 2.89}, "neighbours": {"Mg": "2 Zn at 2.89 Å, 6 Ga (4 at 2.90 and 2 at 2.91 Å) and 6 Au (2 at 3.06 and 4 at 3.07 Å)", "Au": "4 Ga (3 at 2.55 and 1 at 3.15 Å), 4 Zn (1 at 2.61 and 3 at 2.79 Å) and 3 Mg (1 at 3.06 and 2 at 3.07 Å)", "Zn": "4 Au (1 at 2.61 and 3 at 2.79 Å), 1 Mg at 2.89 Å, 3 Zn (1 at 2.90 and 2 at 2.93 Å) and 3 Ga (1 at 2.92 and 2 at 2.93 Å)", "Ga": "4 Au (3 at 2.55 and 1 at 3.15 Å), 3 Mg (2 at 2.90 and 1 at 2.91 Å) and 3 Zn (1 at 2.92 and 2 at 2.93 Å)"}, "shortest_distances_of_other_pairs_Å": {"Ga–Ga": 3.8}, "lowest_mixture_of_other_formulas": [{"formula": "MgAuGa", "space_group": "P-62m", "share_of_atoms": 0.429, "formation_energy_eV_per_atom": -0.447, "structure_is_from": "the Materials Project"}, {"formula": "AuZn3", "space_group": "Pm-3n", "share_of_atoms": 0.381, "formation_energy_eV_per_atom": -0.18, "structure_is_from": "the Materials Project"}, {"formula": "AuGa2", "space_group": "Fm-3m", "share_of_atoms": 0.143, "formation_energy_eV_per_atom": -0.225, "structure_is_from": "the Materials Project"}, {"formula": "Ga", "share_of_atoms": 0.048}], "energy_above_that_mixture_meV_per_atom": 66}, "notes_on_the_results": {"notes": ["DFT reaches this structure both by itself and after a learned potential has taken the relaxation's first steps. No distortion of lower symmetry was looked for, except any that an order of spins or orbitals brings, so the crystal may be unstable against one.", "The crystal's structure is within 0.1 Å of space group R-3m.", "No lower state came from starting with parallel spins."]}, "run_times": {"relaxation_and_ground_state": ["The learned potential PET-MAD, first guess at the structure, which DFT may not use (7 atoms): 13 s on 4 vCPUs (AMD EPYC).", "Our DFT code, r²SCAN single point, 5 runs (7 atoms): from 8 s (81 k-points, spin-polarised) to 16 s (256 k-points, spin-polarised, light settings) on 4 vCPUs (AMD EPYC), summing to 61 s.", "Our DFT code, r²SCAN relaxation, 4 runs (7 atoms): from 11 s (288 k-points, 9 steps) to 25 s (726 k-points, 8 steps) on 16 vCPUs (AMD EPYC), summing to 64 s.", "Our DFT code, r²SCAN relaxation (7 atoms, 120 k-points, 6 steps): 15 s on 4 vCPUs (AMD EPYC).", "Our DFT code, r²SCAN single point with band energies (7 atoms, 405 k-points, bands at 478 k-points): 11 s on 16 vCPUs (AMD EPYC).", "Our DFT code, r²SCAN single point with density of states (7 atoms, 196 k-points, 1,568-point k-mesh for the density of states): 8 s on 16 vCPUs (AMD EPYC).", "Our DFT code, r²SCAN+SOC single point with density of states (7 atoms, 196 k-points, 1,568-point k-mesh for the density of states): 35 s on 16 vCPUs (AMD EPYC).", "Together these used 37 vCPU-minutes."]}}